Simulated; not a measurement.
{"formula": "Ag5Al4", "space_group": "I4/mmm", "property": "plasma frequency and Fermi velocity", "method": {"name": "r²SCAN", "program": "The DFT code and BoltzTraP2 26.3.1", "known_error": "In our tests on 28 metals, its plasma frequencies missed the measured ones by 13% in the median and were mostly too high, most of all in the magnets Fe and FeSn, at 1.7 and 2.6 times the measured."}, "notes": ["BoltzTraP2 interpolated the bands from 1619 irreducible k-points. The sums over the Fermi surface are at 300 K, without spin–orbit coupling. The plasma frequency is Drude's, unscreened. All electrons are taken to have one mean free path λ, which isn't calculated. Correlations that make electrons heavier are left out."], "caution": "The crystal's structure or ground state is in some doubt; see the notes after the results.", "values": {"plasma_frequency_eV": 5.83, "rms_fermi_velocity_1e5_m_per_s": 7.79, "resistivity_times_mean_free_path_1e-16_ohm_m2": 13.1, "lowest_plasma_frequency_eV": 4.95, "highest_plasma_frequency_eV": 7.28, "resistivity_times_mean_free_path_along_best_axis_1e-16_ohm_m2": 9.37, "resistivity_times_mean_free_path_along_worst_axis_1e-16_ohm_m2": 16.3}, "structure": {"cell": {"a": 8.754, "c": 3.851}, "sites": [["Ag", "2a", 0, 0, 0], ["Ag", "8i", 0.3251, 0, 0], ["Al", "8h", 0.3346, 0.3346, 0]], "relaxed_in": "r²SCAN", "starting_structure": "a calculated one from the Alexandria database"}, "ground_state": {"method": "r²SCAN", "program": "dft", "energy_above_hull_meV_per_atom": 55, "magnetic_order": "none"}, "notes_on_the_results": {"notes": ["The plasma frequency is 4.95 eV in the ab plane and 7.28 along c, with a root mean square of 5.83. On their own k-mesh, these sums have 0.35 states per eV and atom at the Fermi level.", "The resistivity times λ is 16.3 × 10⁻¹⁶ Ω m² in the ab plane and 9.37 along c, with a harmonic mean of 13.1.", "The remaining notes are on the crystal's structure and ground state.", "The crystal's relaxation began in space group Immm with 9 atoms in the primitive cell, and ended within 0.03 Å of the higher symmetry of space group I4/mmm.", "Another structure of this formula, one from Alexandria in space group P-1, lies 33 meV per atom below the crystal."]}, "run_times": {"this_property": ["r²SCAN single point with band energies (9 atoms, 320 k-points, bands at 106 k-points): 20 s on 4 vCPUs (Intel Xeon).", "r²SCAN single point with band energies, 7 runs (9 atoms, 320 k-points): from 8 s (bands at 320 k-points) to 23 s (bands at 810 k-points) on 16 vCPUs, summing to 1.7 min.", "BoltzTraP2, band interpolation and Boltzmann transport, 4 runs (9 atoms, 6 bands): from 9 s (231 irreducible k-points) to 22 s (1,619 irreducible k-points) on 4 vCPUs (Intel Xeon), summing to 55 s.", "Together these used 32 vCPU-minutes."]}}